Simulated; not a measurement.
{"material": "amorphous Ta₅₅La₁₈Nb₁₆Hf₁₁ oxide", "nominal_atomic_percent": {"Hf": 3.37, "La": 5.51, "Nb": 4.9, "O": 69.37, "Ta": 16.85}, "how_its_cells_were_made": "The learned potential PET-MAD-S 1.6 cooled 6 melts of about 101 atoms (starting temperature 3900 to 4500 K) at 87 to 99 K/ps, with its pressure corrected to DFT's, to 45% of their starting temperature, and then to 300 K in a few ps. VASP, in r²SCAN+rVV10 without spin, then relaxed each glass's atoms and volume at 0 K. Springs kept the hot anions from pairing. So fast a quench leaves more disorder than a real glass has, and the composition may really crystallise or unmix.", "cell": "Number 1 of 6. One cell's values scatter about the glass's.", "atoms_in_the_cell": {"Hf": 3, "La": 6, "Nb": 5, "O": 70, "Ta": 17}, "structure": {"method": "A learned potential's quench, last relaxed in r²SCAN+rVV10 by our DFT code.", "cubic_cell_side_angstrom": 11.136, "positions_angstrom": {"Hf": [[4.43, 3.51, 2.35], [9.26, 8.81, 9.69], [8.08, 9.72, 3.0]], "La": [[0.4, 8.4, 2.04], [3.6, 6.7, 6.79], [7.64, 1.35, 6.78], [4.46, 9.08, 2.16], [2.63, 2.32, 6.06], [7.23, 3.17, 10.88]], "Nb": [[4.68, 0.73, 9.36], [11.1, 7.35, 7.18], [0.29, 0.67, 8.54], [2.05, 5.87, 3.45], [1.68, 9.84, 6.3]], "O": [[0.74, 0.62, 10.58], [6.23, 2.39, 1.94], [10.97, 7.59, 9.21], [1.04, 10.37, 4.35], [0.25, 9.42, 11.07], [4.57, 1.81, 7.47], [3.14, 0.6, 10.6], [0.62, 3.49, 6.63], [4.94, 4.29, 0.6], [10.3, 2.14, 8.65], [2.66, 4.5, 2.4], [2.36, 10.27, 1.27], [4.25, 2.76, 9.71], [9.09, 1.67, 0.28], [8.89, 4.43, 9.64], [9.21, 7.83, 2.79], [6.79, 6.04, 0.11], [9.66, 10.0, 4.57], [4.27, 9.82, 9.89], [10.07, 10.39, 2.25], [5.52, 10.7, 7.93], [0.21, 6.29, 3.37], [2.69, 5.35, 5.09], [8.69, 10.0, 0.24], [3.22, 11.11, 5.72], [0.66, 6.47, 0.63], [8.24, 10.4, 7.14], [9.1, 7.99, 7.71], [10.33, 5.65, 7.3], [10.93, 9.37, 6.89], [2.95, 5.4, 10.24], [5.7, 8.42, 6.9], [2.59, 7.54, 2.89], [4.55, 8.97, 4.49], [9.25, 7.42, 0.02], [10.0, 10.74, 9.33], [6.84, 2.68, 8.49], [0.69, 2.04, 4.34], [3.29, 4.22, 7.81], [6.12, 10.72, 2.7], [9.88, 7.33, 5.39], [9.72, 1.24, 5.31], [7.75, 5.64, 4.84], [6.88, 8.36, 1.9], [9.1, 3.38, 6.8], [10.04, 4.36, 4.22], [5.44, 5.07, 3.3], [8.51, 5.47, 2.27], [1.63, 6.66, 7.96], [4.51, 7.23, 0.84], [8.27, 0.7, 3.28], [1.66, 10.23, 8.58], [3.34, 9.11, 7.05], [6.08, 0.92, 10.38], [7.45, 8.92, 4.77], [2.38, 8.06, 10.37], [0.36, 1.08, 1.96], [4.7, 7.18, 9.11], [0.82, 0.56, 6.72], [0.67, 4.56, 9.4], [4.99, 2.71, 4.23], [1.44, 7.96, 5.81], [5.51, 4.61, 6.38], [7.44, 2.77, 4.66], [6.0, 0.33, 5.24], [1.83, 2.03, 8.59], [7.2, 8.7, 9.55], [3.38, 1.7, 2.26], [5.76, 4.88, 9.27], [2.01, 2.91, 0.17]], "Ta": [[10.06, 0.14, 0.38], [9.4, 6.14, 3.92], [7.96, 6.95, 1.22], [2.06, 1.24, 1.07], [1.25, 6.52, 10.07], [5.23, 3.6, 8.06], [2.08, 9.9, 10.43], [5.56, 8.83, 8.77], [4.86, 10.03, 5.92], [6.49, 1.29, 3.46], [4.86, 5.94, 10.77], [6.37, 4.34, 4.72], [10.1, 4.08, 8.36], [8.85, 9.06, 6.05], [2.42, 3.54, 9.54], [10.47, 3.02, 5.41], [10.78, 0.36, 3.85]]}}, "density": {"method": "The volume that VASP's r²SCAN+rVV10 gave after the learned potential's quench.", "known_error": "It was 4% from the measured density (root mean square) in 45 oxide glasses and dense films.", "g_per_cm3": 7.25}, "thermal_conductivity": {"method": "Calculated by the harmonic theory of Allen and Feldman, in r²SCAN+rVV10 without spin, by our plane-wave PAW DFT code. That relaxed the cell's atoms again at its volume, to 0.003 eV/Å, and found its force constants by perturbation theory, at 500 eV and Γ. They were interpolated to 4×4×4 wavevectors, with the long-ranged forces of the Born charges. A mode's diffusivity sums its couplings to the others by the heat flux, and we gave that sum's delta function a Gaussian's standard deviation of 1.1 meV, which is four spacings of the lower half of the modes. The modes have Bose–Einstein statistics, and the structure is frozen at every temperature. Anharmonicity, the long free paths of sound waves, any electrons' heat and a film's interfaces are left out.", "known_error": "It usually reads low, and it failed its check on films. For about 55 bulk oxide glasses at room temperature, it gave a median 0.8 of the measured value, and 0.65 to 1.1 for eight in ten. About a quarter of those were measured as diffusivities, which we multiplied by our own heat capacities. For 19 oxide and nitride films the median was 0.8 too, but that range was 0.5 to 1.6, and it predicted the changes between one laboratory's films no better than assuming none. In–Zn and In–Ga–Zn oxides read 0.45 to 0.75, and no oxide of Hf or Zr could be checked. Other temperatures are nearly unchecked, and the cold values can be much lower still, as Si₃N₄'s was at 100 K.", "at_300_k_w_per_m_k": 0.649, "along_x_y_and_z_at_300_k_w_per_m_k": [0.616, 0.722, 0.608], "by_temperature_w_per_m_k": {"100 K": 0.334, "150 K": 0.45, "200 K": 0.537, "250 K": 0.601, "300 K": 0.649, "400 K": 0.71, "500 K": 0.745, "600 K": 0.767}}, "dielectric_response": {"method": "Perturbation theory in r²SCAN+rVV10 by our DFT code, on a shifted 2×2×2 mesh, with the ions' part from the harmonic modes at Γ. One soft mode can dominate that part in a cell.", "known_error": "These weren't themselves checked against measurements. In 356 oxide cells both constants were a median 2% above those of a method in VASP, whose static constant erred by about 25% against measured oxides. That one was 1.6 to 1.8 times too high for five of nine films with much La or Zr, and only 0.4 to 0.6 of the four highest measured constants, those of Nb₂O₅, SrTa₂O₆, LaLuO₃ and a bismuth borate.", "electronic_dielectric_constant": 4.35, "static_dielectric_constant": 19.7, "mean_born_charges_e": {"Hf": 5.33, "La": 4.49, "Nb": 5.38, "O": -2.42, "Ta": 5.86}}, "run_times": ["r²SCAN+rVV10 relaxation, perturbation theory with a field and Allen–Feldman sums in our DFT code (101 atoms): 637 s on 16 vCPUs (AMD EPYC)."]}